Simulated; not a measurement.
{"material": "amorphous Ti₀.₈Hf₀.₂O₂ on GaN", "family": "amorphous insulators on GaN and silicon carbide", "design": {"channel": "GaN", "host": "Ti", "guest": "Hf", "share": 0.2, "nitrogen": 0}, "what": "one cell of amorphous Ti₀.₈Hf₀.₂O₂", "formula": "Hf7Ti28O70", "method": "Quenched from the melt with the learned potential PET-MAD, which also gave the vibrations, and relaxed with its cell in r²SCAN (our DFT code). The gap with vibrations is from one snapshot, so its difference from the gap at rest is noisy. A gap is at Γ. It passes over one filled level for every 20 anions, and up to as many empty ones that are spread over fewer than ten atoms. The number of empty levels that are passed over is 0 in r²SCAN, 0 in HSE06, and in dielectric-dependent PBE0 0 at rest and 4 in the snapshot. So those four gaps may not all end on the same level. With no empty level passed over in each, and the same filled ones, the gaps would be 3.42, 4.64, 5.07 and 4.57 eV. Our DFT code is version 0.2.0, and VASP is version 6.6.1, in our patched build r10. PET-MAD gives forces in two ways, as the gradient of its energy and by a quicker direct prediction, which needn't agree with it. This cell was quenched with the gradient, and the glasses in the method's own check against measurements with the direct forces. The optical permittivity is from r²SCAN in VASP.", "check_against_measurements": {"summary": "Barriers for holes were compared with 18 photoemission values from three groups, mostly of simple oxides on GaN. A change of insulator within one group's values was 0.63 eV off, against 1.03 eV for predicting no change, but among the metal oxides alone it was hardly better than predicting no change. Barriers for electrons failed the same check (1.6 eV off, no better than no change), and oxynitrides, the interface's own dipole and the other properties are unchecked.", "properties": {"barrier for holes": {"bar": "missed, with an error in a change of 0.63 eV, where 0.5 was allowed and predicting no change gives 1.03", "least_change_taken_as_resolved": "0.65 eV"}}, "failed": {"barrier for electrons": "an error in a change of 1.63 eV, against a bar of 0.50 and 1.60 for predicting no change"}}, "known_limit": "Against 12 measured cases on GaN and SiC, ten of this method's conduction edges were within about 0.8 eV, as often high as low. MgO's was about 3 eV too low, and that of an oxide of Al and Ti 1.5 eV too high. So a change in the barrier for electrons between insulators was no better than predicting none.", "caveats": ["By our own rule, a cell is partly crystallised if its cations' strongest Bragg peak is over half a perfect crystal's. Glassy ones have 0.15 to 0.4 of it, and some lie between.", "The hybrid's gaps of these glasses can miss those of real films by about 2 eV either way. Silica's is 9.9 eV against a measured 8.9 (Afanas'ev and Stesmans, 2000), and MgO's barriers on GaN are 2.3 eV for holes and 0.1 for electrons, against a measured 1.2 and 2.8 (Supardan and colleagues, 2019)."], "quench_ps": 14.4, "partly_crystallised": false, "density_g_cm3": 4.524, "optical_permittivity_zz": 4.623, "gap_ev": {"r2scan": 3.422, "hse06": 4.635, "dielectric_dependent_pbe0": 5.074, "dielectric_dependent_pbe0_with_vibrations": 4.978}, "cations": {"Hf": {"anions_around": 6.143, "median_bond_angstrom": 2.107}, "Ti": {"anions_around": 5.571, "median_bond_angstrom": 1.921}}, "largest_force_left_ev_angstrom": 0.042, "structure_from_learned_potential": {"lattice_angstrom": [[11.112, 0.0, 0.0], [0.0, 11.112, 0.0], [0.0, 0.0, 11.112]], "sites_fractional": [["Hf", 0.1488, 0.1106, 0.7632], ["O", 0.9159, 0.8916, 0.4344], ["O", 0.1197, 0.9835, 0.8892], ["Ti", 0.1993, 0.422, 0.1283], ["O", 0.9656, 0.5124, 0.0041], ["O", 0.0971, 0.8525, 0.2848], ["O", 0.5437, 0.0576, 0.4443], ["O", 0.4469, 0.3825, 0.5441], ["O", 0.5427, 0.5714, 0.6496], ["O", 0.3213, 0.6272, 0.631], ["O", 0.8497, 0.7415, 0.1047], ["O", 0.5192, 0.1548, 0.6467], ["O", 0.9384, 0.6615, 0.3512], ["O", 0.2745, 0.255, 0.2019], ["Ti", 0.986, 0.9758, 0.3011], ["Hf", 0.4476, 0.2517, 0.1271], ["Ti", 0.4823, 0.7262, 0.6196], ["O", 0.1798, 0.313, 0.6847], ["Hf", 0.4341, 0.0935, 0.8172], ["Ti", 0.6645, 0.3621, 0.2763], ["O", 0.3473, 0.2125, 0.4515], ["Ti", 0.6072, 0.0048, 0.6133], ["Ti", 0.3022, 0.6362, 0.8003], ["O", 0.5622, 0.858, 0.5407], ["O", 0.9579, 0.1162, 0.7105], ["O", 0.6479, 0.3181, 0.456], ["O", 0.9288, 0.1089, 0.4353], ["Ti", 0.2319, 0.1557, 0.3259], ["O", 0.1685, 0.3971, 0.9822], ["O", 0.214, 0.8063, 0.7671], ["O", 0.6189, 0.4283, 0.873], ["O", 0.14, 0.5526, 0.8146], ["Ti", 0.881, 0.4677, 0.6239], ["Ti", 0.6657, 0.5647, 0.7711], ["O", 0.138, 0.7504, 0.5185], ["Ti", 0.1007, 0.3804, 0.817], ["O", 0.5063, 0.6297, 0.1474], ["O", 0.2197, 0.5043, 0.4459], ["O", 0.6104, 0.5064, 0.3453], ["Ti", 0.2753, 0.6546, 0.4651], ["Hf", 0.5084, 0.517, 0.0073], ["O", 0.7611, 0.029, 0.6018], ["Hf", 0.2615, 0.3553, 0.5304], ["Ti", 0.2228, 0.8848, 0.6262], ["Ti", 0.5345, 0.6779, 0.2959], ["Ti", 0.6684, 0.2856, 0.9332], ["O", 0.2507, 0.6955, 0.9511], ["Ti", 0.0811, 0.6302, 0.9622], ["O", 0.8301, 0.2945, 0.9977], ["O", 0.3724, 0.4234, 0.0974], ["Ti", 0.5134, 0.2204, 0.4821], ["Ti", 0.4477, 0.9214, 0.1017], ["Ti", 0.439, 0.9288, 0.4079], ["Ti", 0.9235, 0.0116, 0.5772], ["O", 0.1067, 0.9986, 0.6], ["O", 0.5731, 0.9618, 0.773], ["O", 0.4482, 0.0707, 0.1478], ["O", 0.8117, 0.2894, 0.2599], ["O", 0.2924, 0.8568, 0.1137], ["O", 0.5793, 0.8733, 0.0158], ["O", 0.3936, 0.5252, 0.8687], ["O", 0.954, 0.3844, 0.7479], ["O", 0.3082, 0.0147, 0.6962], ["O", 0.8812, 0.0463, 0.942], ["O", 0.5223, 0.1981, 0.9544], ["O", 0.7314, 0.2077, 0.8109], ["O", 0.8247, 0.57, 0.7899], ["O", 0.978, 0.7326, 0.8744], ["Ti", 0.8924, 0.1762, 0.8585], ["O", 0.086, 0.8025, 0.0462], ["O", 0.9271, 0.3871, 0.4893], ["O", 0.6846, 0.7318, 0.7124], ["O", 0.2924, 0.6989, 0.3066], ["O", 0.3716, 0.9583, 0.9351], ["O", 0.0562, 0.2292, 0.8817], ["O", 0.5277, 0.2589, 0.2876], ["O", 0.4655, 0.6351, 0.4508], ["O", 0.1414, 0.2684, 0.4253], ["O", 0.6075, 0.6489, 0.9148], ["O", 0.7821, 0.8388, 0.8774], ["O", 0.6014, 0.3666, 0.1017], ["O", 0.9046, 0.9634, 0.1691], ["O", 0.1528, 0.5884, 0.135], ["Ti", 0.2263, 0.869, 0.9375], ["Ti", 0.9001, 0.4039, 0.1056], ["O", 0.925, 0.8468, 0.6467], ["O", 0.448, 0.7559, 0.7749], ["O", 0.3077, 0.0076, 0.3572], ["O", 0.9181, 0.629, 0.5978], ["Ti", 0.6154, 0.8161, 0.8668], ["O", 0.0356, 0.3645, 0.2013], ["Ti", 0.5787, 0.4761, 0.5118], ["Ti", 0.1866, 0.7548, 0.1927], ["Ti", 0.9751, 0.7448, 0.4884], ["Hf", 0.9181, 0.8765, 0.0046], ["O", 0.3501, 0.8302, 0.524], ["O", 0.7901, 0.5023, 0.1843], ["O", 0.0826, 0.1137, 0.2703], ["O", 0.486, 0.8496, 0.2716], ["Hf", 0.9673, 0.2696, 0.3609], ["O", 0.7168, 0.4595, 0.6199], ["O", 0.2922, 0.188, 0.8465], ["Ti", 0.8197, 0.6606, 0.236], ["Ti", 0.858, 0.7373, 0.7517], ["O", 0.6881, 0.7248, 0.3076]]}, "structure_after_r2scan": {"lattice_angstrom": [[11.337, 0.071, 0.05], [0.071, 11.19, 0.05], [0.05, 0.05, 10.734]], "sites_fractional": [["Hf", 0.1456, 0.1155, 0.7662], ["O", 0.9145, 0.8944, 0.4293], ["O", 0.1075, 0.9818, 0.8926], ["Ti", 0.2048, 0.4178, 0.1326], ["O", 0.9862, 0.4895, 0.9764], ["O", 0.0958, 0.8493, 0.2893], ["O", 0.54, 0.0586, 0.4462], ["O", 0.4431, 0.3842, 0.5432], ["O", 0.5393, 0.5686, 0.6558], ["O", 0.3258, 0.6238, 0.6333], ["O", 0.8637, 0.7498, 0.1002], ["O", 0.517, 0.1531, 0.6529], ["O", 0.9453, 0.6618, 0.3468], ["O", 0.2758, 0.2541, 0.2067], ["Ti", 0.9917, 0.9792, 0.2967], ["Hf", 0.4455, 0.2497, 0.1293], ["Ti", 0.4834, 0.7253, 0.6207], ["O", 0.1777, 0.3145, 0.6969], ["Hf", 0.4278, 0.0906, 0.819], ["Ti", 0.6622, 0.3526, 0.2822], ["O", 0.3441, 0.2124, 0.4613], ["Ti", 0.6085, 0.0053, 0.6142], ["Ti", 0.3065, 0.6356, 0.8059], ["O", 0.5587, 0.8601, 0.5417], ["O", 0.9602, 0.1269, 0.7014], ["O", 0.6434, 0.3162, 0.4629], ["O", 0.9282, 0.1095, 0.4301], ["Ti", 0.2311, 0.1538, 0.3341], ["O", 0.1879, 0.3819, 0.983], ["O", 0.2164, 0.8097, 0.767], ["O", 0.617, 0.4283, 0.8705], ["O", 0.1492, 0.5531, 0.8154], ["Ti", 0.8801, 0.474, 0.6195], ["Ti", 0.6674, 0.566, 0.7711], ["O", 0.1404, 0.7487, 0.5203], ["Ti", 0.0879, 0.3855, 0.8308], ["O", 0.504, 0.6345, 0.1465], ["O", 0.2195, 0.5027, 0.4471], ["O", 0.6162, 0.503, 0.3391], ["Ti", 0.273, 0.6523, 0.4678], ["Hf", 0.5105, 0.5142, 0.0129], ["O", 0.7605, 0.027, 0.6033], ["Hf", 0.259, 0.3552, 0.5377], ["Ti", 0.2234, 0.8902, 0.6221], ["Ti", 0.5441, 0.6805, 0.2957], ["Ti", 0.6645, 0.2845, 0.929], ["O", 0.2502, 0.6981, 0.9573], ["Ti", 0.0824, 0.6311, 0.9583], ["O", 0.8236, 0.2948, 0.9942], ["O", 0.3762, 0.4247, 0.1104], ["Ti", 0.5077, 0.2215, 0.4851], ["Ti", 0.439, 0.9207, 0.1037], ["Ti", 0.4387, 0.9299, 0.4132], ["Ti", 0.922, 0.0127, 0.5768], ["O", 0.1028, 0.9975, 0.5989], ["O", 0.5699, 0.9592, 0.7771], ["O", 0.4397, 0.0691, 0.1521], ["O", 0.8129, 0.2952, 0.2605], ["O", 0.2846, 0.8611, 0.1195], ["O", 0.5729, 0.8706, 0.0218], ["O", 0.3951, 0.5242, 0.8759], ["O", 0.9506, 0.3855, 0.7434], ["O", 0.3037, 0.0205, 0.6908], ["O", 0.8714, 0.0498, 0.9276], ["O", 0.5202, 0.1986, 0.9519], ["O", 0.7306, 0.217, 0.7985], ["O", 0.8238, 0.5708, 0.7924], ["O", 0.9789, 0.7307, 0.8674], ["Ti", 0.8873, 0.1837, 0.8495], ["O", 0.0863, 0.8007, 0.0438], ["O", 0.9275, 0.3936, 0.4826], ["O", 0.6834, 0.7307, 0.7085], ["O", 0.2892, 0.6942, 0.3043], ["O", 0.368, 0.953, 0.9351], ["O", 0.048, 0.2312, 0.8888], ["O", 0.5259, 0.2514, 0.293], ["O", 0.4715, 0.6319, 0.4496], ["O", 0.1394, 0.2673, 0.4331], ["O", 0.6096, 0.6471, 0.919], ["O", 0.7819, 0.837, 0.8787], ["O", 0.6003, 0.3632, 0.1053], ["O", 0.9163, 0.9721, 0.1578], ["O", 0.145, 0.5833, 0.1315], ["Ti", 0.2221, 0.8703, 0.94], ["Ti", 0.9051, 0.4008, 0.0953], ["O", 0.9242, 0.8496, 0.6467], ["O", 0.4482, 0.7542, 0.7798], ["O", 0.3028, 0.0064, 0.3732], ["O", 0.9204, 0.6343, 0.5954], ["Ti", 0.6184, 0.8144, 0.8714], ["O", 0.0361, 0.36, 0.1966], ["Ti", 0.5743, 0.4772, 0.5121], ["Ti", 0.1832, 0.7505, 0.1922], ["Ti", 0.9806, 0.7499, 0.4828], ["Hf", 0.9273, 0.8856, 0.991], ["O", 0.3522, 0.8237, 0.5253], ["O", 0.808, 0.5111, 0.1635], ["O", 0.0889, 0.1134, 0.2696], ["O", 0.483, 0.8469, 0.2747], ["Hf", 0.9703, 0.2711, 0.3585], ["O", 0.719, 0.4715, 0.6106], ["O", 0.2852, 0.1756, 0.8617], ["Ti", 0.8284, 0.6633, 0.2293], ["Ti", 0.8556, 0.7356, 0.7484], ["O", 0.695, 0.7235, 0.3026]]}, "run_times": ["r²SCAN and HSE06 on the channel's crystal in our DFT code (4 atoms): 11 s on 16 vCPUs (Intel Xeon).", "melt and quench of the insulator on the channel with PET-MAD, 10 runs (282 atoms): 697 to 2,134 s each on 16 vCPUs (AMD EPYC, Intel Xeon).", "r²SCAN relaxation of the stack in our DFT code, 10 runs (372 atoms): 369 to 894 s each on 16 vCPUs (AMD EPYC).", "melt, quench and vibrations of the glass with PET-MAD, on its energy's gradient, 6 runs (105 atoms): 3,963 to 4,126 s each on 4 vCPUs (AMD EPYC).", "r²SCAN relaxation of the glass in our DFT code, 6 runs (105 atoms): 159 to 551 s each on 16 vCPUs (AMD EPYC, Intel Xeon).", "levels of the glass in our DFT code, once with HSE06 and twice with dielectric-dependent PBE0, 6 runs (105 atoms): 315 to 553 s each on 16 vCPUs (AMD EPYC, Intel Xeon)."]}